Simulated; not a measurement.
{"formula": "Ag2BeGeS4", "space_group": "I-4", "property": "point defect", "of": {"defect": "Sb on Ge's site"}, "method": {"name": "HSE06 supercell at one k-point, with the atoms held where r²SCAN left them after a search in PBEsol, and corrected for its size", "program": "VASP 6.6.1, with our DFT code for the band gap and the permittivities, and pydefect 0.10.1 for the correction", "known_error": "Twenty donors' levels were 0.13 eV from measured ones on average, but the eight deeper than 0.1 eV were 0.3 off and the worst 1.2."}, "notes": ["Charges from +1 to −1 were calculated, in a supercell of 48 atoms whose images lie 10.2 Å apart. There, at one mean-value k-point, away from Γ, VASP relaxed eight defect structures with PBEsol, and then, with r²SCAN, the best at each charge that the defect held. A relaxation stops, often at its first step in the second functional, once it is predicted to gain under 4 meV more in the first or 8 meV in the second, and that gain is counted. One that runs out of steps may have up to 50 meV left. The size correction (after Kumagai and Oba) uses a static permittivity of 8.9 to 9.1 by axis.", "Only the nearest neighbours are listed, so longer bonds may be left out.", "The remaining notes are on the crystal's structure and ground state.", "r²SCAN puts Cu's and Ag's filled d levels too high, so such a compound's gap is typically 0.6 to 1.1 eV too narrow, and can close."], "caution": "Some of these results are doubtful; see the notes after them.", "values": {"host_band_gap_eV": 2.66, "stable_charges": [1, 0, -1], "transition_levels": [{"charges": "+1/0", "above_valence_band_eV": 1.53, "below_conduction_band_eV": 1.13}, {"charges": "0/-1", "above_valence_band_eV": 1.73, "below_conduction_band_eV": 0.93}]}, "structure": {"cell": {"a": 5.67, "c": 9.837}, "sites": [["Ag", "2a", 0, 0, 0], ["Ag", "2c", 0, 0.5, 0.25], ["Be", "2b", 0, 0, 0.5], ["Ge", "2d", 0, 0.5, 0.75], ["S", "8g", 0.194, 0.2426, 0.6193]], "relaxed_in": "r²SCAN", "starting_structure": "a calculated one, made by putting other elements into a structure from the Materials Project or the Crystallography Open Database and relaxing it with the learned potential PET-OMat"}, "ground_state": {"method": "r²SCAN", "program": "our DFT code", "energy_above_hull_meV_per_atom": 0, "magnetic_order": "none"}, "notes_on_the_results": {"notes": ["VASP then ran HSE06 on three of the defect's structures and on the perfect cell, with the atoms held. Those are the states that were stable in r²SCAN or might become so, and the hybrid hasn't tested any other charge. The valence-band top is the perfect cell's highest level, moved by r²SCAN's step from its k-point to the true top, and the gap of 2.7 eV is HSE06's by our DFT code.", "As the Fermi level rises through the gap, the defect's charge goes from +1 to 0, then −1. (+1/0) lies 1.53 eV above the valence-band top and 1.13 eV below the conduction-band bottom. (0/−1) lies 1.73 eV above the valence-band top and 0.93 eV below the conduction-band bottom.", "Counting from the valence-band top, the study from r²SCAN's energies, in the same gap, has (+1/0) at 1.36 eV; (0/−1) at 1.64 eV.", "At a charge of +1, it has 4 S at 2.39 Å, where Ge had 4 S at 2.23 Å. At a charge of 0, with one unpaired electron and 85% of the atoms' spin on four S and one Sb, it has 4 S at 2.51 Å, where Ge had 4 S at 2.23 Å. At a charge of −1, it has 4 S at 2.55 to 2.64 Å, where Ge had 4 S at 2.23 Å, and lies 0.6 Å off the site, and one S atom has moved 0.7 Å away from the defect's site.", "The charge 0 is stable by only 0.10 eV, which is within this method's error, so it may not be stable at all. HSE06 often makes so wide a gap too narrow, by a few tenths of an eV or, in the widest, by over 2 eV, so levels may lie further from one edge or both than is given, and one just inside the true gap may be missed."]}, "run_times": {"this_property": ["Our DFT code, r²SCAN single point (8 atoms, 4×4×4 k-mesh): 5 s on 4 vCPUs (AMD EPYC).", "Our DFT code, HSE06 single point with band energies (8 atoms, 4×4×4 k-mesh, bands at 2 k-points): 28 s on 16 vCPUs (AMD EPYC).", "Our DFT code, r²SCAN single point with band energies (8 atoms, 5×5×5 k-mesh, bands at 4 k-points): 7 s on 4 vCPUs (AMD EPYC).", "Our DFT code, r²SCAN DFPT Γ-point phonons, permittivity and Born charges with their ground state (8 atoms, 5×5×5 k-mesh, further k-points of its own for the field's response): 27 s on 16 vCPUs (AMD EPYC).", "pydefect, finite-size charge corrections, 9 runs: 2 to 3 s each on 4 vCPUs, summing to 21 s.", "Its runs, timed or not, include those on the perfect crystal, and the semilocal search for the defect's structures."]}}